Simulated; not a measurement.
{"formula": "KTbGeS4", "space_group": "P2_1", "property": "large polarons", "method": {"name": "r²SCAN+rVV10, by Fröhlich's model and Feynman's solution of it, from the band masses, the Born charges and the vibrations at Γ, with the response to a field in r²SCAN", "program": "our DFT code", "known_error": "In our tests on six simple semiconductors and halides, the electrons' coupling lay within 20% of the value that follows from measurements in five (listed by Devreese, arXiv:cond-mat/0004497) and was half of it in CuCl (whose measured phonon we took from memory), and holes, edges of d or f bands and compounds of Pb, Bi or Po weren't tested; none of those tests used our PAW files with 4f in the core."}, "notes": ["With 4f held in the core, the band edges are those of the other electrons, and the real crystal may have a 4f level between them.", "Masses are in electron masses, at the polar phonons' energy from each band edge, and α is the Fröhlich coupling. The model leaves out short-range forces, which can trap a carrier whatever its α.", "Here k is in the reciprocal vectors of the cell that is given.", "The remaining notes are on the crystal's structure and ground state.", "Tb is calculated as trivalent, with its 4f electrons held in the core, so their moment and levels are left out. Its PAW file is pslibrary's, regenerated with an added f projector that was set by agreement with VASP.", "The gap in r²SCAN+rVV10 is usually too narrow, but the 4f levels that are left out, above all Pr's and Tb's, can really lie inside a wide gap, and make the real one narrower still."], "values": {"electron_frohlich_coupling": 3.16, "electron_polaron_binding_meV": 94, "electron_polaron_mass_m_e": 3.2, "hole_frohlich_coupling": 2.74, "hole_polaron_binding_meV": 83, "hole_polaron_mass_m_e": 2.0, "mean_longitudinal_polar_phonon_meV": 29}, "structure": {"cell": {"a": 6.466, "b": 6.64, "c": 8.518, "beta": 107.81}, "sites": [["K", "2a", 0.2389, 0, 0.4374], ["Tb", "2a", 0.2707, 0.0145, 0.9478], ["Ge", "2a", 0.2782, 0.4805, 0.1781], ["S", "2a", 0.0682, 0.4172, 0.9247], ["S", "2a", 0.0769, 0.478, 0.3415], ["S", "2a", 0.4714, 0.7413, 0.7767], ["S", "2a", 0.4854, 0.7517, 0.2067]], "relaxed_in": "r²SCAN+rVV10", "starting_structure": "a measured one from the Crystallography Open Database"}, "ground_state": {"method": "r²SCAN+rVV10", "program": "our DFT code", "energy_above_hull_meV_per_atom": 0, "magnetic_order_without_4f_moments": "none"}, "notes_on_the_results": {"notes": ["ε∞ is 4.57 and ε₀ is 9.36, and 1/ε∞ − 1/ε₀, as a mean over directions, is 0.111. The longitudinal polar modes that screen most lie between 14 and 54 meV. One mean stands for them only roughly.", "Electrons, at the zone-boundary point k = (0.5, 0, 0): the conductivity mass is 1.1, and α uses ⟨√m⟩² = 1.6. Summed over the polar modes, α is 3.16, and with a mean phonon of 29 meV the length √(ħ/2mω) is 9.0 Å. The polaron is bound by 94.3 meV, and its mass is 3.2. With the band's anisotropy, the coupling adds to the polaron's mass, to first order, as α = 4.71 would in a round band. By direction and band, the masses run from about 0.51 to 45 or more, so one mass stands for them only roughly. The band is no ellipsoid, and by a rough estimate its warping could change the polaron's mass by a tenth to a fifth. Another valley at the zone-boundary point k = (0, 0, 0.5), 0.07 eV further from the gap, is left out.", "Holes, at Γ: the conductivity mass is 0.76, and α uses ⟨√m⟩² = 1.3. Summed over the polar modes, α is 2.74, and with a mean phonon of 29 meV the length √(ħ/2mω) is 10.2 Å. The polaron is bound by 82.7 meV, and its mass is 2.0. With the band's anisotropy, the coupling adds to the polaron's mass, to first order, as α = 4.58 would in a round band. By direction and band, the masses run from about 0.25 to 8.2 or more, so one mass stands for them only roughly. The band is no ellipsoid, and by a rough estimate its warping could change the polaron's mass by a tenth to a fifth.", "Each band within 0.12 eV of an edge is calculated out to 0.4 Å⁻¹ from it, and interpolated smoothly between the calculated directions. The conductivity mass is from the carriers' mean squared speed in those bands, by Boltzmann's weights. Their kT is set to two fifths of the phonons' energy, so that a parabolic band's current would be carried at that energy.", "For the coupling and the range of masses, a band is taken as a parabola in each direction, which understates α and the polaron's mass where it flattens further out. Where it doesn't reach the phonons' energy, the parabola is fitted where it comes nearest to that, and is rough. In the coupling, a split-off band counts by its Boltzmann factor at 300 K, or is left out if it's over 0.04 eV away and flat in some direction. A polaron's mass is the conductivity mass times the factor that Feynman's whole solution gives for the ellipsoid that best fits its band."]}, "run_times": {"this_property": ["Our DFT code, r²SCAN+rVV10 finite-difference Γ-point phonons with their ground state (14 atoms, 48 k-points): 18 min on 16 vCPUs (AMD EPYC).", "Our DFT code, r²SCAN DFPT permittivity and Born charges with their ground state (14 atoms, 48 k-points, 192-point k-mesh for the field's response in a reduced basis, 640-point k-mesh for the sum of the electric susceptibility): 2.8 min on 16 vCPUs (AMD EPYC).", "Our DFT code, r²SCAN+rVV10 single point with band energies, 2 runs (14 atoms, 30 k-points, bands at 105 k-points): 31 to 35 s each on 16 vCPUs (Intel Xeon).", "Our DFT code, r²SCAN+rVV10 single point with band energies, 3 runs (14 atoms, 30 k-points, bands at 15 k-points): 17 to 20 s each on 4 vCPUs (Intel Xeon), summing to 55 s.", "Our DFT code, r²SCAN+rVV10 single point with band energies (14 atoms, 30 k-points, bands at 338 k-points): 80 s on 16 vCPUs (Intel Xeon).", "Together these used 6.3 vCPU-hours."]}}